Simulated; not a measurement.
{"step": "CH2C* → CHC* + H*", "face": "CoSi(100)", "about": "Part of a network of reactions for the thermal atomic layer deposition of CoSi on itself. The slab was cut from the crystal at rev-vdW-DF2's lattice (a = 4.419 Å), and is 7.5 Å thick, with its lowest 50% of atoms held and Co and Si outermost. In rev-vdW-DF2 it had the lowest surface energy, by only 1 to 3%, of 29 endings of 6 low-index faces that aren't polar, each in its smallest cell, at chemical potentials midway between those of the film's equilibria with its two neighbouring solids. In rev-vdW-DF2's tests of this slab with Cl, CO and an adatom, a finer k-mesh than the energies' moved an energy of adsorption by up to 0.008 eV (0.5%), a wider cell (where the site was the same) by 0.005 eV (0.3%), and more held layers by 0.01 eV (0.7%), where the percentages are of those energies' mean size. The clean slab has no moment in rev-vdW-DF2, but r²SCAN+rVV10 has a magnetic state that is 20 meV an atom lower, which isn't used.", "method": "Plane-wave PAW DFT in our DFT code. rev-vdW-DF2 made the structures and vibrations, from starts that learned potentials proposed, and r²SCAN+rVV10, optB88-vdW and RPBE are single points on those structures. optB88-vdW is close kin to rev-vdW-DF2, so their agreement shows little, and RPBE has no dispersion, so it binds large fragments too weakly. A star marks what is adsorbed. Each fragment is alone in its cell on a clean face, where a film that grows is crowded and rough. Energies are electronic, with no zero-point energy unless they say so. The slab is Co48Si48, with its lowest 48 atoms held, in a cell of 1.17 nm² by 22.5 Å, with a dipole correction. Its k-mesh is 2×2 shifted for structures and 3×3 for energies, which are extrapolated from a Gaussian smearing of 0.2 eV. Each energy had a search for lower electronic states. rev-vdW-DF2's also tested for a magnet, and the other methods have spin only where it found one. Wavenumbers are with the slab held still, so by the reduced mass the stretch of a bond to one of its atoms is too low, by up to about half where that atom is much the lighter. Reactants and products are each at their lowest found, and apart, from runs that aren't among those timed here. Atoms count as bonded within 1.22 times the sum of their covalent radii plus 0.1 Å, and hollows of different stacking aren't told apart.", "search": "The learned potential PET-MAD began 18 scans and 40 guesses with the bonds half made, and refined the lowest, which it also tried at 24 other places. Another learned potential climbed from 32 copies of the lowest tops. DFT tried 2 of the lowest paths, and a lower one may exist. Moves between sites and conformers are taken to be faster than the step. One calculator jumped between all these structures, which is the likely cause of any warning on its trajectory's energy.", "known_errors": ["Against 15 barriers of small molecules on Ru, Rh, Ir and NiAl, derived from measurements (three are those of functionals that match molecular beams, one of them RPBE), the mean absolute error was 0.41 eV (46% of the mean size) in rev-vdW-DF2, 0.50 (55%) in r²SCAN+rVV10, 0.35 (39%) in optB88-vdW and 0.16 (18%) in RPBE. On average rev-vdW-DF2 put the 7 from the gas 0.56 eV (77%) too low, the 5 splittings on the surface 0.29 eV (31%) too low and the 3 recombinations 0.28 eV (22%) too high. In rev-vdW-DF2, 29 differences between them of over 0.2 eV (0.87 on average) were 58% off, and 86% had the right sign. So rev-vdW-DF2 missed our pass mark (0.2 eV and 25%, with differences under 50% off and 85% right in sign). RPBE met it. Trends between faces are barely tested. No measured case had a halogen, a precursor or a large ligand, or was on Mo or a silicide.", "A random 162 steps were searched again on PET-MAD alone, about three times as hard and from another seed. In rev-vdW-DF2 its top was over 0.1 eV lower (about 14% of a typical barrier) in 24, and that much higher in 11. Only 10 of the lower ones were converged saddles that lead to the products, and those were at most 0.5 eV lower.", "As a test of the program alone, VASP made r²SCAN+rVV10 single points on the same structures for 1099 steps of smaller fragments without spin. Its barriers differed from our DFT code's by a mean 0.004 eV (0.6% of their mean size), and by at most 0.03."], "outcome": "The top is a saddle that was converged on DFT's forces, with a negative curvature along its mode. DFT relaxations from its two sides gave the structures before and after it. Those could stop at 0.05 eV/Å, so either may be a shelf and no true minimum.", "top_above_the_reactants_eV": {"rev-vdW-DF2": 0.84, "r²SCAN+rVV10": 0.85, "optB88-vdW": 0.92, "RPBE": 1.0, "range": "0.16 eV, 18% of their mean size (0.08 eV without RPBE)"}, "reaction_energy_eV": {"rev-vdW-DF2": 0.65, "r²SCAN+rVV10": 0.64, "optB88-vdW": 0.62, "RPBE": 0.52, "range": "0.13 eV, 21% of their mean size (0.03 eV without RPBE)", "signs": "agree"}, "rates": {"about": "By transition-state theory, at kT/h over the highest in free energy of the top and the two sides, with no tunnelling, diffusion or count of equivalent paths. Where two fragments meet, a constant is per site, and is to be multiplied by both coverages. The adsorbate's atoms vibrate harmonically on a rigid slab, with imaginary modes and those under 50 cm⁻¹ raised to that, which understates the entropy of what is loosely bound.", "°C": [200, 300, 400], "forward": {"rev-vdW-DF2_zero_point_change_to_the_top_eV": -0.15, "rev-vdW-DF2_prefactor_over_the_top_at_300_°C_per_s": "6.3e+12", "log10_rate_constant_per_s": {"rev-vdW-DF2": [5.5, 6.8, 7.7], "r²SCAN+rVV10": [5.3, 6.6, 7.6], "optB88-vdW": [4.5, 6.0, 7.1], "RPBE": [3.7, 5.4, 6.5], "range": [1.8, 1.4, 1.2], "range_without_RPBE": [1.0, 0.8, 0.6]}}, "backward": {"rev-vdW-DF2_zero_point_change_to_the_top_eV": 0.0, "rev-vdW-DF2_prefactor_over_the_top_at_300_°C_per_s": "2.5e+12", "log10_rate_constant_per_s": {"rev-vdW-DF2": [10.5, 10.8, 11.0], "r²SCAN+rVV10": [10.1, 10.5, 10.8], "optB88-vdW": [9.2, 9.8, 10.2], "RPBE": [7.3, 8.2, 8.8], "range": [3.2, 2.6, 2.2], "range_without_RPBE": [1.3, 1.0, 0.8]}}}, "in_rev-vdW-DF2": {"apart": {"CH2C*": "C to 2 Co and 1 Si; C to 1 Co", "CHC*": "C to 1 Co and 1 Si; C to 1 Co", "H*": "H to 1 Co and 1 Si"}, "along_the_path": {"before": {"eV_against_the_top_on_the_structures_mesh": -0.52, "parting_C2–H4_Å": 1.14, "bonded": "C to 2 Co and 2 Si; C to 2 Co"}, "top": {"eV_against_the_top_on_the_structures_mesh": 0.0, "parting_C2–H4_Å": 1.78, "bonded": "C to 2 Co and 2 Si; C to 2 Co; H to 1 Co"}, "after": {"eV_against_the_top_on_the_structures_mesh": -0.24, "parting_C2–H4_Å": 2.7, "bonded": "C to 2 Co and 2 Si; C to 2 Co; H to 1 Co and 1 Si"}}, "at_the_top": {"bonds_to_the_slab_Å": {"C1–Si(s)": [1.85, 1.97], "C1–Co(s)": [2.12, 2.13], "C2–Co(s)": [1.96, 2.08], "H4–Co(s)": [1.51]}, "own_bonds_Å": {"C1–C2": 1.43, "C2–H3": 1.1}, "bader_charge_e": -1.66, "bader_charges_e": {"C1": -1.41, "C2": -0.24, "H3": 0.07, "H4": -0.07}, "work_function_eV": {"clean": 4.79, "with_it": 4.67}, "d_band_centre_of_the_bonded_atoms_when_clean_eV": -1.15, "largest_move_of_a_slab_atom_Å": 0.4, "wavenumbers_cm-1": "651i 285 368 422 452 552 602 844 1119 1168 1868 3024", "structure_Å": "C1 0.00 0.00 0.60; C2 -0.99 -0.90 1.10; H3 -1.59 -0.66 1.98; H4 -0.65 -2.60 1.52; Co(s) -1.61 -0.22 -0.76; Si(s) 0.55 -1.18 -0.88; Si(s) -0.09 1.81 0.20; Co(s) 1.99 0.40 -0.01; Co(s) -1.07 -2.57 0.07"}}, "run_times": ["a search for a fragment's poses with the learned potential PET-MAD (100 atoms): 240 s on 16 vCPUs (AMD EPYC).", "a search for a step's saddles with the learned potential PET-MAD (100 atoms): 415 s on 16 vCPUs (Intel Xeon).", "rev-vdW-DF2 search for a saddle and its ends in our DFT code, with the learned potential PET-MAD choosing the steps (100 atoms): 693 s on 16 vCPUs (AMD EPYC).", "rev-vdW-DF2 relaxation of a slab in our DFT code (96 atoms): 26 s on 16 vCPUs (AMD EPYC).", "rev-vdW-DF2 single point on a slab in our DFT code, with a search for lower electronic states, 3 runs (96 to 100 atoms): 20 to 698 s each on 16 vCPUs (AMD EPYC).", "r²SCAN+rVV10 single point on a slab in our DFT code, with a search for lower electronic states, 2 runs (96 to 100 atoms): 140 to 256 s each on 16 vCPUs (AMD EPYC).", "optB88-vdW single point on a slab in our DFT code, with a search for lower electronic states, 2 runs (96 to 100 atoms): 38 to 104 s each on 16 vCPUs (AMD EPYC).", "RPBE single point on a slab in our DFT code, with a search for lower electronic states, 2 runs (96 to 100 atoms): 33 to 77 s each on 16 vCPUs (AMD EPYC).", "searches for saddles and their ends with a learned potential, and not DFT (100 atoms): 14 s on one shared H100.", "rev-vdW-DF2 force constants of an adsorbate by finite differences in our DFT code (100 atoms): 629 s on 16 vCPUs (AMD EPYC)."]}